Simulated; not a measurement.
{"property": "formation energy and charge levels of a defect in a 2D semiconductor or insulator", "host": "monolayer SnS₂ (1T)", "formula": "SnS2", "defect": "Te on a site of S beside a vacancy on a site of S in the same plane of atoms", "symbol": "Te_S–v_S", "series": ["Atoms on a site of S, beside a vacancy on a site of S in the same plane of atoms, in monolayer SnS₂, with what is put in changing", "Monolayers with Te on the site of an anion beside a vacancy on the site of an anion in the same plane of atoms, with the host changing"], "method": "Plane-wave PAW DFT in our DFT code, on a free-standing monolayer that repeats only in its plane, with no symmetry and no vibrations. r²SCAN+rVV10 made 65 rough relaxations in a cell of 36 sites at one k-point, from different sites, remade bonds, random moves and net spins, and from the lowest neutral shapes among 120 relaxations in a learned potential. The search had no starts from the learned potential PET-MAD. In 3,051 other cases its starts gave a neutral form over 0.1 eV (4% of a typical gap) below the other first starts' in 1.0%, and such a form of another defect in 2.4%. That test covered only neutral states. r²SCAN+rVV10 relaxed the lowest few at each charge in the main cell of 108 sites at Γ, and HSE06, which has no dispersion here, relaxed the lowest few of those, and each charge's shape at the next. r²SCAN+rVV10 also tried HSE06's lowest. rev-vdW-DF2 relaxed only r²SCAN+rVV10's lowest, or failing that HSE06's. Each of these three functionals has its own lattice, which is held. Forces were brought under 0.025 eV/Å. The charges from −2 to +2 were tried. The screened hybrid is a single point on HSE06's structure. It is r²SCAN with a share of exact exchange that follows the sheet's calculated screening, from 13% at short range to 100% at long range. Spin–orbit coupling is only in the values that name it, which are single points with any moment along the normal. Each listed charge's lowest state in the main cell was tested by our DFT code's search for lower electronic states. A charged cell is corrected to a lone defect by our own form of the dielectric-slab correction (after Komsa and others, Phys. Rev. X 4, 031044), with r²SCAN+rVV10's static polarisabilities and the far atoms' potentials.", "lab_check_and_known_error": "This kind missed its lab check for levels, sites and ionisation energies, and passed it for the type of doping. The levels were measured by tunnelling in Mo and W dichalcogenides on substrates, while these sheets are free, and are themselves uncertain by 0.1 to 0.35 eV. With spin–orbit shifts added, HSE06's one-electron levels missed 21 measured depths by 0.30 eV on average (14% of the gap, against a mark of 10%), mostly by being shallower, and ordered 87% of clearly different pairs rightly. Its charge transition levels missed 12 by 0.29 eV (15%), the screened hybrid's by 0.27 (14%), and both ordered only 55% rightly. HSE06 had the measured type of doping in 24 of 26 cases, and the site, shape or spin in 10 of 14, some of them measured on thicker crystals, and two hosts' ionisation energies missed by 3% on average. Before doubtful measurements were set aside those were 25 of 29, 10 of 15 and, for three hosts, 6%. No formation energy was checked against a measurement. In r²SCAN+rVV10, and mostly in Mo and W dichalcogenides, a cell about twice as large moved formation energies and levels by 0.02 eV on average (under 1% of the mean energy or gap), though a shallow carrier's can move by 0.2. In that functional VASP repeated 49 formation energies to 0.02 eV on average (0.7% of their mean size), and 99 levels to under 0.01 eV (0.3% of the gap). In 59 cases from across this kind, a search with three times the starts found an HSE06 state that was over 0.1 eV lower (4% of a typical gap) at 10 of 195 charges, by up to 0.85 eV, though at none in a Mo or W dichalcogenide.", "definitions": "A defect counts as named while its guests stay near their sites and no other atom leaves its own by most of a bond. Other defects of the same atoms, such as swaps, weren't searched in full. Charge transition levels are thermodynamic, between the lowest shapes and spins found at each charge, and include the weakly screened energy of charging a sheet in vacuum. Of the band gaps, only the screened hybrid's and G₀W₀'s have that energy too, so a level just beyond another method's edge (a negative depth) can be inside a free sheet's gap. The screened hybrid's depths can be a few tenths of an eV too large, as its gap is mostly wider than G₀W₀'s and lacks spin–orbit coupling. A substrate or a dielectric would narrow the gap, and make donors and acceptors shallower. A carrier spreads over the cell if its mean weight on the outer half of the atoms is over 60% of that on all. A charge that is only such a carrier isn't counted, and a method that doesn't hold a charge has no value for its levels. A defect that is positive at mid-gap acts as a donor, and one that is negative as an acceptor, while a neutral one may still be a deep trap. There two charges are given where a level lies within 0.1 eV, and a neutral defect's spread carrier counts as given up. The screening length is 2π times the in-plane polarisability. One-electron levels are Kohn–Sham eigenvalues above that method's valence band, aligned by the far atoms with no charge correction. They're among the ten bands on either side of the last filled one, less those that spread over the cell. Without spin or spin–orbit coupling each holds two electrons. HSE06's solid reservoirs have r²SCAN+rVV10's cells, which are scaled to its own minimum unless they hold layers, chains or molecules. In a limit that is rich in one of the host's elements, the monolayer sets the other's, and no further compound is considered. A method in which the monolayer is unstable against its elements has no such limits. Heights count from the bent sheet, and nearest atoms are in Å from the defect's middle, with z along the normal. Moments are Hirshfeld's. A small v is a vacancy.", "notes": [], "host_values": {"lattice_constants_Å": {"HSE06": [3.66], "r²SCAN+rVV10": [3.655], "rev-vdW-DF2": [3.683]}, "bonds_in_HSE06_Å": {"Sn–S": [2.56]}, "band_gap_eV": {"HSE06": 2.52, "screened hybrid": 3.58, "r²SCAN+rVV10": 1.95, "rev-vdW-DF2": 1.48, "r²SCAN+rVV10 with spin–orbit coupling": 1.96, "G₀W₀ from r²SCAN, on HSE06's structure": 3.38}, "valence_band_from_the_vacuum_eV": {"HSE06": -7.44, "screened hybrid": -8.03, "r²SCAN+rVV10": -7.11, "rev-vdW-DF2": -6.95, "r²SCAN+rVV10 with spin–orbit coupling": -7.11}, "static_screening_length_in_r²SCAN+rVV10_Å": 46.2, "carriers_trapped_by_the_perfect_sheet": {"about": "In the same cells and methods, the sheet with no defect was searched for a pair of holes or of electrons that traps itself, from joined atoms and broken bonds, and in HSE06 for a single carrier, from a few distortions. A positive depth means that they are lower trapped than in the band, and a negative one that the state is metastable. No barrier to trapping was calculated, and none of this was checked against a measurement.", "states": [{"carriers": "two holes", "structure_in_HSE06": "Of the host's atoms, these have drawn together: S–S from 3.66 to 2.11 Å. Of the host's atoms, these have drawn apart: S–Sn from 2.56 to 3.73 Å and S–Sn from 2.56 to 3.74 Å. The sheet bends by 0.2 Å across the cell.", "transition": "(+2/0)", "above_the_valence_band_eV": {"HSE06": 0.08, "screened hybrid": 0.51, "r²SCAN+rVV10": -0.37}}]}, "formation_energy_eV_per_formula_unit": {"HSE06": -1.36, "r²SCAN+rVV10": -1.38, "rev-vdW-DF2": -1.11}}, "formation_energy_when_neutral_eV": {"from solid Te (P3_121) and α-S": {"HSE06": 2.47, "r²SCAN+rVV10": 2.77, "rev-vdW-DF2": 2.19}, "on the two limits": "They are lower bounds, since a guest's own compounds with the host's elements may form first, which can raise them by several eV.", "Sn-rich, with Te from solid Te (P3_121)": {"HSE06": 1.11, "r²SCAN+rVV10": 1.4, "rev-vdW-DF2": 1.08}, "S-rich, with Te from solid Te (P3_121)": {"HSE06": 2.47, "r²SCAN+rVV10": 2.77, "rev-vdW-DF2": 2.19}}, "energy_to_part_it_into_its_two_neutral_defects_eV": {"HSE06": 0.12, "r²SCAN+rVV10": 0.13, "rev-vdW-DF2": 0.11}, "charge_with_the_Fermi_level_at_mid_gap": {"HSE06": "+1 or 0", "screened hybrid": "+1", "r²SCAN+rVV10": "+1 or 0", "rev-vdW-DF2": "+1 or 0"}, "charges_stable_within_the_gap": {"HSE06": [2, 1, 0], "screened hybrid": [2, 1, 0, -1]}, "charge_transition_levels": [{"transition": "(+2/+1)", "from_the_vacuum_eV": {"HSE06": -6.4, "screened hybrid": -6.51, "r²SCAN+rVV10": -6.49, "rev-vdW-DF2": -6.6, "r²SCAN+rVV10 with spin–orbit coupling": -6.49}, "above_the_valence_band_eV": {"HSE06": 1.04, "screened hybrid": 1.51, "r²SCAN+rVV10": 0.62, "rev-vdW-DF2": 0.35, "r²SCAN+rVV10 with spin–orbit coupling": 0.62}, "below_the_conduction_band_eV": {"HSE06": 1.48, "screened hybrid": 2.07, "r²SCAN+rVV10": 1.33, "rev-vdW-DF2": 1.14, "r²SCAN+rVV10 with spin–orbit coupling": 1.33}}, {"transition": "(+1/0)", "from_the_vacuum_eV": {"HSE06": -6.08, "screened hybrid": -6.11, "r²SCAN+rVV10": -6.11, "rev-vdW-DF2": -6.29, "r²SCAN+rVV10 with spin–orbit coupling": -6.11}, "above_the_valence_band_eV": {"HSE06": 1.36, "screened hybrid": 1.91, "r²SCAN+rVV10": 1.0, "rev-vdW-DF2": 0.66, "r²SCAN+rVV10 with spin–orbit coupling": 1.0}, "below_the_conduction_band_eV": {"HSE06": 1.16, "screened hybrid": 1.67, "r²SCAN+rVV10": 0.95, "rev-vdW-DF2": 0.83, "r²SCAN+rVV10 with spin–orbit coupling": 0.95}}, {"transition": "(0/-1)", "from_the_vacuum_eV": {"HSE06": -4.88, "screened hybrid": -4.95, "r²SCAN+rVV10": -4.99, "rev-vdW-DF2": -5.24, "r²SCAN+rVV10 with spin–orbit coupling": -4.99}, "above_the_valence_band_eV": {"HSE06": 2.57, "screened hybrid": 3.08, "r²SCAN+rVV10": 2.12, "rev-vdW-DF2": 1.71, "r²SCAN+rVV10 with spin–orbit coupling": 2.12}, "below_the_conduction_band_eV": {"HSE06": -0.04, "screened hybrid": 0.51, "r²SCAN+rVV10": -0.17, "rev-vdW-DF2": -0.22, "r²SCAN+rVV10 with spin–orbit coupling": -0.16}}, {"transition": "(-1/-2)", "from_the_vacuum_eV": {"HSE06": -4.38, "screened hybrid": -4.37, "r²SCAN+rVV10": -4.4, "rev-vdW-DF2": -4.64, "r²SCAN+rVV10 with spin–orbit coupling": -4.4}, "above_the_valence_band_eV": {"HSE06": 3.07, "screened hybrid": 3.66, "r²SCAN+rVV10": 2.71, "rev-vdW-DF2": 2.3, "r²SCAN+rVV10 with spin–orbit coupling": 2.71}, "below_the_conduction_band_eV": {"HSE06": -0.54, "screened hybrid": -0.07, "r²SCAN+rVV10": -0.76, "rev-vdW-DF2": -0.82, "r²SCAN+rVV10 with spin–orbit coupling": -0.76}}], "agreement_of_the_methods": "HSE06, r²SCAN+rVV10 and rev-vdW-DF2 agree on the sign of the formation energy from the elements, and span 0.58 eV, or 21% of the largest. HSE06, screened hybrid, r²SCAN+rVV10 and rev-vdW-DF2 agree on its charge at mid-gap, though a level lies close to there. From the vacuum, the 4 functionals' (+2/+1) levels span 0.20 eV, or 8% of HSE06's gap. From the vacuum, the 4 functionals' (+1/0) levels span 0.21 eV, or 8% of HSE06's gap. From the vacuum, the 4 functionals' (0/-1) levels span 0.36 eV, or 14% of HSE06's gap. From the vacuum, the 4 functionals' (-1/-2) levels span 0.27 eV, or 11% of HSE06's gap.", "states": [{"charge": 2, "method": "HSE06", "net_spin_μB": 0, "structure": "One Te lies 0.49 Å outwards and 0.17 Å sideways from a site of S, with 3 Sn at 2.80, 2.88 and 2.99 Å. A site of S is empty, and around it Sn–Sn is 4.06, 4.11 and 4.13 Å, against 3.66 Å in the perfect sheet. The two sites are 3.66 Å apart, in one plane of atoms.", "Bader_charges_e": ["Te -0.35"], "one_electron_levels_in_the_gap_eV": {"HSE06": ["0.12: filled, 69% on S, 22% on Te, 9% on Sn", "2.29: empty, 59% on S, 34% on Sn, 6% on Te"], "r²SCAN+rVV10 with spin–orbit coupling": ["0.11 (×2): filled", "1.69 (×2): empty"]}, "charge_correction_eV": 2.44, "nearest_atoms": ["Te 0.87 -1.51 1.97", "Sn -0.92 -0.82 -0.06", "Sn 0.97 -3.87 0.14", "Sn 2.87 -0.57 0.12", "Sn -2.93 2.70 -0.25", "Sn 1.20 2.70 -0.28", "S 2.74 -2.70 -1.29", "S -2.61 0.46 -1.36", "S 0.92 0.46 -1.34", "S -0.88 3.54 -1.46", "S -2.69 4.60 1.36", "S 0.96 4.60 1.34", "S -0.85 -2.82 -1.44", "S -4.48 1.55 1.38", "S 2.80 1.65 1.39", "S -2.77 -1.66 1.46", "S 2.81 -4.86 1.57", "S -0.92 -4.86 1.51", "S 4.68 -1.63 1.54"]}, {"charge": 1, "method": "HSE06", "net_spin_μB": 1, "structure": "One Te lies 0.59 Å outwards and 0.10 Å sideways from a site of S, with 3 Sn at 2.88 (×2) and 2.91 Å. A site of S is empty, and around it Sn–Sn is 3.86, 3.96 and 4.15 Å, against 3.66 Å in the perfect sheet. The two sites are 3.66 Å apart, in one plane of atoms. The sheet bends by 0.3 Å across the cell.", "largest_moments_μB": ["Sn 0.29", "Te 0.23", "S 0.16", "S 0.12", "S 0.08"], "Bader_charges_e": ["Te -0.39"], "one_electron_levels_in_the_gap_eV": {"HSE06": ["0.20: up, filled, 65% on S, 26% on Te, 9% on Sn", "1.32: up, filled, 45% on S, 34% on Sn, 20% on Te", "0.14: down, filled, 70% on S, 20% on Te, 10% on Sn", "0.27: down, filled, 64% on S, 26% on Te, 10% on Sn", "2.24: down, empty, 51% on S, 35% on Sn, 14% on Te"], "r²SCAN+rVV10 with spin–orbit coupling": ["0.14 (×2): filled", "1.06: filled", "1.68: empty", "1.83 (×2): empty"]}, "charge_correction_eV": 0.64, "nearest_atoms": ["Te 0.96 -1.56 2.17", "Sn -1.03 -0.55 0.31", "Sn 0.87 -3.75 0.28", "Sn 2.75 -0.51 0.18", "Sn -3.02 2.69 -0.35", "Sn 1.13 2.71 -0.33", "S -0.93 -2.59 -1.16", "S 2.65 -2.65 -1.22", "S 0.90 0.49 -1.33", "S -2.78 4.61 1.27", "S -2.79 0.48 -1.41", "S 0.86 4.62 1.28", "S -0.95 3.57 -1.53", "S -4.58 1.64 1.36", "S 2.72 1.73 1.42", "S 4.63 -1.57 1.57", "S -1.01 -4.83 1.64", "S 2.76 -4.84 1.62", "S -2.99 -1.64 1.64"]}, {"charge": 0, "method": "HSE06", "net_spin_μB": 0, "structure": "One Te lies 0.37 Å outwards and 0.26 Å sideways from a site of S, with 3 Sn at 2.82, 2.86 and 2.96 Å. A site of S is empty, and around it Sn–Sn is 3.69, 3.82 and 4.14 Å, against 3.66 Å in the perfect sheet. The two sites are 3.66 Å apart, in one plane of atoms. The sheet bends by 0.3 Å across the cell.", "Bader_charges_e": ["Te -0.40"], "one_electron_levels_in_the_gap_eV": {"HSE06": ["0.19: filled, 70% on S, 21% on Te, 9% on Sn", "0.97: filled, 65% on S, 34% on Sn"], "r²SCAN+rVV10 with spin–orbit coupling": ["0.19 (×2): filled", "0.92 (×2): filled"]}, "nearest_atoms": ["Te 0.83 -1.48 1.76", "Sn -2.52 2.44 0.58", "Sn 0.97 -3.87 0.01", "Sn 2.83 -0.56 -0.07", "Sn -0.99 -0.80 -0.28", "Sn 1.15 2.74 -0.43", "S 2.76 -2.73 -1.43", "S -2.71 -1.76 1.42", "S 0.91 0.47 -1.52", "S 2.76 1.64 1.23", "S 2.81 -4.84 1.46", "S 1.07 4.59 1.33", "S 4.65 -1.63 1.40", "S -2.76 0.34 -1.45", "S -0.82 3.68 -1.49", "S -0.84 -2.89 -1.54", "S -0.88 -4.90 1.43", "S -2.59 4.89 1.69", "S -4.69 1.29 1.70"], "next_states_found": [{"higher_by_eV": {"HSE06": 0.04}, "net_spin_μB": 0, "structure": "One Te lies 0.66 Å outwards and 0.21 Å sideways from a site of S, with 3 Sn at 2.83, 2.87 and 2.99 Å. A site of S is empty, and around it Sn–Sn is 3.70, 3.84 and 4.14 Å, against 3.66 Å in the perfect sheet. The two sites are 3.66 Å apart, in one plane of atoms. The sheet bends by 0.4 Å across the cell."}, {"higher_by_eV": {"HSE06": 0.05}, "net_spin_μB": 0, "structure": "One Te lies 0.42 Å outwards and 0.16 Å sideways from a site of S, with 3 Sn at 2.84, 2.88 and 2.92 Å. A site of S is empty, and around it Sn–Sn is 3.74, 3.81 and 4.09 Å, against 3.66 Å in the perfect sheet. The two sites are 3.66 Å apart, in one plane of atoms. The sheet bends by 0.3 Å across the cell."}]}, {"charge": -1, "method": "HSE06", "net_spin_μB": 1, "structure": "One Te lies 0.49 Å outwards and 0.10 Å sideways from a site of S, with 3 Sn at 2.85, 2.87 and 3.00 Å. A site of S is empty, and around it Sn–Sn is 3.38, 3.82 and 4.00 Å, against 3.66 Å in the perfect sheet. The two sites are 3.66 Å apart, in one plane of atoms. The sheet bends by 0.2 Å across the cell.", "largest_moments_μB": ["Te 0.24", "Sn 0.23", "S 0.13", "S 0.10", "S 0.06"], "Bader_charges_e": ["Te -0.43"], "one_electron_levels_in_the_gap_eV": {"HSE06": ["0.14 (×2): up, filled, 84% on S, 8% on Te, 8% on Sn", "0.28: up, filled, 67% on S, 24% on Te, 10% on Sn", "1.03: up, filled, 64% on S, 32% on Sn", "1.80: up, filled, 48% on S, 34% on Sn, 18% on Te", "0.16: down, filled, 91% on S, 8% on Sn", "0.22: down, filled, 67% on S, 23% on Te, 10% on Sn", "0.42: down, filled, 66% on S, 23% on Te, 11% on Sn", "1.12: down, filled, 65% on S, 33% on Sn", "2.42: down, empty, 55% on S, 34% on Sn, 10% on Te"], "r²SCAN+rVV10 with spin–orbit coupling": ["0.11: filled", "0.15 (×2): filled", "0.18: filled", "0.28: filled", "0.36: filled", "0.96: filled", "1.03: filled", "1.63: filled", "1.86: empty"]}, "charge_correction_eV": 0.56, "nearest_atoms": ["Te 0.93 -1.54 1.95", "Sn -2.62 2.45 0.38", "Sn 0.87 -3.76 0.13", "Sn -1.11 -0.55 -0.03", "Sn 2.72 -0.50 -0.01", "Sn 1.09 2.77 -0.49", "S 2.68 -2.68 -1.38", "S -0.93 -2.72 -1.35", "S 2.69 1.72 1.26", "S 0.96 4.63 1.27", "S 0.92 0.53 -1.54", "S 2.75 -4.82 1.51", "S 4.60 -1.57 1.43", "S -0.98 -4.86 1.53", "S -0.88 3.73 -1.58", "S -2.94 0.35 -1.51", "S -2.67 4.91 1.60", "S -2.91 -1.71 1.54", "S -4.77 1.38 1.65"]}, {"charge": -2, "method": "HSE06", "net_spin_μB": 0, "structure": "One Te lies 0.62 Å outwards and 0.23 Å sideways from a site of S, with 3 Sn at 2.82, 2.84 and 3.16 Å. A site of S is empty, and around it Sn–Sn is 3.23, 3.85 and 3.92 Å, against 3.66 Å in the perfect sheet. The two sites are 3.66 Å apart, in one plane of atoms. The sheet bends by 0.2 Å across the cell.", "Bader_charges_e": ["Te -0.52"], "one_electron_levels_in_the_gap_eV": {"HSE06": ["0.13: filled, 87% on S, 9% on Sn", "0.24: filled, 86% on S, 9% on Sn, 5% on Te", "0.33: filled, 72% on S, 18% on Te, 10% on Sn", "0.49: filled, 67% on S, 21% on Te, 12% on Sn", "1.18: filled, 60% on S, 30% on Sn, 10% on Te", "1.78: filled, 49% on S, 33% on Sn, 18% on Te"], "r²SCAN+rVV10 with spin–orbit coupling": ["0.10 (×2): filled", "0.21 (×2): filled", "0.27 (×2): filled", "0.44 (×2): filled", "1.07 (×2): filled", "1.65 (×2): filled"]}, "charge_correction_eV": 2.33, "nearest_atoms": ["Te 1.03 -1.59 2.16", "Sn -1.21 -0.35 0.30", "Sn -2.77 2.48 0.24", "Sn 0.76 -3.66 0.28", "Sn 2.60 -0.45 0.10", "Sn 1.00 2.80 -0.50", "S -1.03 -2.57 -1.13", "S 2.57 -2.62 -1.29", "S 4.55 -1.52 1.48", "S 0.84 4.67 1.25", "S 2.61 1.80 1.32", "S 0.89 0.57 -1.50", "S 2.69 -4.82 1.57", "S -3.09 0.38 -1.46", "S -1.09 -4.83 1.65", "S -0.93 3.80 -1.65", "S -2.77 5.02 1.55", "S -4.88 1.47 1.64", "S -3.12 -1.69 1.69"]}], "lowest_neutral_shapes_of_the_search": [{"method": "r²SCAN+rVV10, roughly, in the small cell", "above_the_lowest_eV": 0.0, "net_spin_μB": 0, "structure": "One Te lies 0.37 Å outwards and 0.25 Å sideways from a site of S, with 3 Sn at 2.84, 2.86 and 2.96 Å. A site of S is empty, and around it Sn–Sn is 3.63, 3.74 and 4.04 Å, against 3.66 Å in the perfect sheet. The two sites are 3.66 Å apart, in one plane of atoms. The sheet bends by 0.2 Å across the cell."}, {"method": "r²SCAN+rVV10, roughly, in the small cell", "above_the_lowest_eV": 0.05, "net_spin_μB": 0, "structure": "One Te lies 0.41 Å outwards and 0.15 Å sideways from a site of S, with 3 Sn at 2.85, 2.88 and 2.93 Å. A site of S is empty, and around it Sn–Sn is 3.65, 3.72 and 4.01 Å, against 3.66 Å in the perfect sheet. The two sites are 3.65 Å apart, in one plane of atoms. The sheet bends by 0.2 Å across the cell."}], "run_times": ["r²SCAN+rVV10 single point in our DFT code (36 atoms): 12 s on 4 vCPUs (AMD EPYC).", "r²SCAN+rVV10 rough relaxations of the search, up to eight in turn, in our DFT code, 13 runs (35 atoms): 84 to 653 s each on 4 vCPUs (AMD EPYC 9755).", "relaxations with a learned potential, and not DFT (35 atoms): 6 s on one shared H100.", "r²SCAN+rVV10 single point in our DFT code, 7 runs (107 to 108 atoms): 27 to 137 s each on 16 vCPUs (AMD EPYC, AMD EPYC 9755).", "r²SCAN+rVV10 relaxation in our DFT code, 9 runs (107 atoms): 140 to 494 s each on 16 vCPUs (AMD EPYC 9755).", "HSE06 single point in our DFT code (108 atoms): 14 s on one H100.", "HSE06 relaxation in our DFT code, 16 runs (107 atoms): 12 to 33 s each on one H100.", "HSE06 search for a lower electronic state in our DFT code, 6 runs (107 atoms): 25 to 42 s each on one H100.", "r²SCAN+rVV10 search for a lower electronic state in our DFT code, 6 runs (107 atoms): 189 to 306 s each on 16 vCPUs (AMD EPYC 9755).", "screened hybrid single point in our DFT code (108 atoms): 26 s on one H200.", "screened hybrid single point with a search for a lower electronic state in our DFT code, 5 runs (107 atoms): 35 to 81 s each on one H100.", "rev-vdW-DF2 single point in our DFT code (108 atoms): 23 s on 16 vCPUs (AMD EPYC).", "rev-vdW-DF2 relaxation with a search for a lower electronic state in our DFT code, 5 runs (107 atoms): 141 to 349 s each on 16 vCPUs (AMD EPYC 9755).", "r²SCAN+rVV10 spin–orbit single point in our DFT code (108 atoms): 13 s on one H200.", "r²SCAN+rVV10 spin–orbit single point with a search for a lower electronic state in our DFT code, 5 runs (107 atoms): 12 to 32 s each on one H100."]}